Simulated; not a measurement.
{"formula": "MgCdSeS", "space_group": "R3m", "property": "quasiparticle band gap", "method": {"name": "G₀W₀ from r²SCAN, without phonons or spin–orbit coupling, but for the values that name the coupling", "program": "dft", "known_error": "In our tests on 44 semiconductors without heavy atoms, none an oxide, G₀W₀ from r²SCAN missed the measured band gap by 0.15 eV on average, and was more often too wide."}, "notes": ["For the gap with spin–orbit coupling, each band edge is moved as the coupling moves it in r²SCAN.", "Excitons absorb light below this gap: by some tens of meV in a covalent semiconductor, by up to several tenths of an eV in an oxide, and by 1 to 4 eV where molecular ions or separate groups, such as NO₂⁻ or VO₄³⁻, hold them.", "The DFT code gives the quasiparticle levels, and our own scripts extrapolate them in plane waves and k-points and interpolate them onto a denser mesh of k-points."], "structure": {"cell": {"a": 4.15, "c": 20.441}, "sites": [["Mg", "3a", 0, 0, 0], ["Cd", "3a", 0, 0, 0.4907], ["Se", "3a", 0, 0, 0.8745], ["S", "3a", 0, 0, 0.3667]], "relaxed_in": "r²SCAN+rVV10", "starting_structure": "a calculated one from the Alexandria database"}, "values": {"band_gap_eV": 2.88, "gap_type": "direct", "valence_top_at": "Γ", "conduction_bottom_at": "Γ", "least_direct_gap_eV": 2.88, "numerical_error_eV": 0.07, "quasiparticle_weight_at_valence_top": 0.78, "quasiparticle_weight_at_conduction_bottom": 0.81, "gap_between_the_same_states_in_r²SCAN_eV": 1.92, "gap_between_the_same_states_with_bare_exchange_eV": 7.9, "band_gap_with_spin_orbit_eV": 2.77, "least_direct_gap_with_spin_orbit_eV": 2.77}, "ground_state": {"method": "r²SCAN+rVV10", "program": "dft", "energy_above_hull_meV_per_atom": 68, "band_gap_eV": 1.86, "magnetic_order": "none"}, "notes_on_the_results": {"notes": ["G₀W₀ starts from r²SCAN without rVV10, whose gap on this structure is 1.92 eV.", "On 64 k-points, with the screening and the empty bands cut off at 100 eV, G₀W₀'s gap is an unconverged 2.64 eV. Extrapolating the mesh, from 32 and 64 points, changes that by +0.06 eV. Extrapolating the basis, by runs with harder PAW files and cutoffs of up to 400 eV on a coarser mesh, and by a remainder that is fitted to higher cutoffs in small cells, changes it by +0.18 eV. The numerical error is about ±0.07 eV, mostly from the basis."]}, "run_times": {"this_property": ["G₀W₀@r²SCAN quasiparticle energies with their ground state, 6 runs (4 atoms): from 8 s (4 k-points, 257 bands, 100 eV screening cutoff) to 29 s (4 k-points, 1,872 bands, 400 eV screening cutoff) on 4 vCPUs (AMD EPYC), summing to 86 s.", "r²SCAN+rVV10 single point with band energies (4 atoms, 108 k-points, bands at 10 k-points): 9 s on 4 vCPUs (AMD EPYC).", "r²SCAN single point, 2 runs (4 atoms): 5 s (108 k-points) and 8 s (392 k-points) on 4 vCPUs (AMD EPYC).", "r²SCAN single point with band energies, 2 runs (4 atoms, 108 k-points): 4 s (bands at 68 k-points) and 4 s (bands at 3 k-points) on 4 vCPUs (AMD EPYC).", "r²SCAN+SOC single point with band energies (4 atoms, 108 k-points, with a search for the band edges over many further k-points): 6 s on 16 vCPUs (AMD EPYC).", "Together these used 9.3 vCPU-minutes."]}}